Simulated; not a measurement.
{"material": "amorphous Ge₃₅As₃₀Se₃₅", "family": "selector and phase-change alloys", "design": {"base": "As", "second": "Se", "second_percent": 35, "third": "Ge", "third_percent": 35, "fourth": null, "fourth_percent": 0}, "nominal_atomic_percent": {"As": 30.0, "Ge": 35.0, "Se": 35.0}, "method": "One cell of this glass, which learned potentials quenched from the melt and DFT then relaxed. One cell's values scatter about the glass's. The melts were cooled under a load, which was chosen to bring six trial glasses near their measured densities. So fast a quench leaves more disorder than a real glass has, and the composition may really crystallise or unmix. VASP then calculated the cells in r²SCAN+rVV10 at one k-point, without spin. A cell counts as relaxed if no force is over 0.15 eV/Å. A learned potential proposes how the ions follow a strain or a field, and directions in which it slides are pinned. That can leave one cell's modulus a fifth too high. The moduli are Voigt's averages, an upper bound. Neighbours are counted within 0.4 Å of the sum of their covalent radii but not across four-membered rings, and their means are over the atoms. The mean bond length averages each kind of bond's median. The formation energy is from the elements' crystals and molecules, whose runs had their own cutoff and k-meshes, with no correction. The electrons' responses are plain r²SCAN's. The spectrum is of independent electrons on a finer mesh, with the empty bands raised by HSE06's shift. Tauc's line is fitted where α is 100,000 to 400,000 per cm. The index is at 1550 nm, from that spectrum alone. The index leaves out the defects' absorption, below the Tauc gap or under 0.25 eV in r²SCAN. A nearly gapless cell's index can be a fifth from the others'.", "check_against_measurements": {"summary": "Against measurements on chalcogenide films and glasses, this method's mean error, and its root-mean-square error in a change, were: density 3% low and 4% (32 cases, and 1 with no value); Young's modulus 14% low and 20% (32 cases); index 7% high and 11% (18 cases); dielectric constant κ 4% high and 24% (8 cases, and 2 with no value); Tauc gap 22% low and 29% (27 cases). Over amorphous materials of all sorts, they were 1% high and 2% for 50 bond lengths, and 1% high and 13% for 53 coordination numbers. Between like materials the Tauc gap did no better than predicting no change. There were too few cases to judge dielectric constant κ. No formation energy or thermal conductivity was compared.", "properties": {"density": {"bar": "met", "least_change_taken_as_resolved": "10%"}, "Young's modulus": {"bar": "missed, with an error in a change of 20%, against a bar of 13% and 44% for predicting no change", "least_change_taken_as_resolved": "22%"}, "refractive index": {"bar": "missed, with an error in a change of 11%, against a bar of 3.5% and 22% for predicting no change", "least_change_taken_as_resolved": "13%"}, "mean bond length": {"bar": "missed, with an error in a change of 2.7% among films, against a bar of 2% and 22% for predicting no change", "least_change_taken_as_resolved": "4%"}, "mean coordination number": {"bar": "missed, with an error in a change of 13% (15% among films), against a bar of 10% and 69% for predicting no change", "least_change_taken_as_resolved": "17%"}}, "failed": {"Tauc gap, between like materials": "an error in a change of 29%, against a bar of 9% and 24% for predicting no change"}}, "atoms_in_the_cell": {"As": 30, "Ge": 35, "Se": 35}, "density_g_per_cm3": 4.638, "youngs_modulus_gpa": 27.464, "mean_coordination": 2.94, "mean_bond_length_angstrom": 2.457, "formation_energy_ev_per_atom": -0.043, "refractive_index": 3.642, "tauc_gap_ev": 0.847, "bulk_modulus_gpa": 21.706, "shear_modulus_gpa": 10.652, "hse06_gap_between_levels_at_gamma_ev": 0.735, "failures": ["It gave no response to a field. The electrons didn't reach self-consistency."], "structure_from_the_learned_potential": {"cubic_cell_side_angstrom": 13.951, "positions_angstrom": {"As": [[1.213, 12.797, 10.867], [0.313, 11.285, 9.163], [11.781, 7.241, 9.401], [12.655, 7.921, 11.608], [5.094, 11.514, 3.43], [0.056, 11.417, 5.428], [12.08, 3.796, 11.523], [1.161, 12.658, 7.268], [9.003, 8.421, 11.466], [8.228, 1.2, 2.643], [10.77, 11.638, 7.287], [2.074, 13.568, 0.061], [5.446, 9.248, 4.397], [9.329, 10.852, 3.877], [4.083, 12.202, 13.508], [0.259, 12.179, 13.068], [12.131, 2.147, 1.551], [4.113, 10.019, 6.367], [12.395, 2.959, 3.886], [7.016, 7.268, 12.369], [1.068, 5.418, 9.027], [2.783, 11.016, 2.878], [5.244, 1.902, 11.836], [10.092, 5.241, 12.054], [1.765, 13.274, 2.504], [10.751, 7.697, 13.125], [12.475, 9.925, 6.679], [9.538, 6.472, 9.994], [4.179, 8.231, 0.399], [4.553, 12.375, 5.718]], "Ge": [[8.299, 13.437, 13.431], [13.452, 0.619, 7.161], [6.387, 3.594, 10.425], [12.093, 12.392, 9.238], [9.505, 3.192, 6.906], [3.023, 6.792, 2.037], [7.741, 2.513, 8.615], [11.448, 9.651, 0.814], [1.727, 7.403, 4.246], [2.946, 10.265, 0.51], [3.387, 11.701, 11.165], [0.861, 2.591, 6.51], [0.861, 5.085, 6.575], [1.714, 5.274, 0.612], [2.778, 2.831, 3.128], [11.093, 9.361, 4.726], [7.479, 10.253, 5.306], [8.672, 2.683, 0.729], [12.575, 4.905, 9.369], [13.378, 5.735, 12.459], [6.23, 4.403, 6.317], [8.379, 8.893, 7.108], [11.925, 13.583, 12.61], [2.854, 3.551, 9.178], [10.545, 0.37, 2.193], [7.598, 4.902, 12.161], [6.725, 7.591, 0.944], [5.638, 9.928, 8.685], [4.3, 7.308, 11.94], [11.849, 0.922, 5.252], [6.29, 13.914, 10.573], [9.268, 9.354, 1.955], [7.944, 6.728, 4.564], [4.303, 4.334, 4.588], [1.958, 9.832, 5.013]], "Se": [[0.67, 1.942, 4.165], [6.855, 4.124, 0.34], [10.598, 3.97, 1.195], [9.621, 0.959, 6.013], [13.586, 6.378, 4.96], [4.511, 12.845, 9.372], [12.55, 8.786, 2.919], [0.761, 9.877, 13.651], [9.446, 10.243, 8.746], [7.289, 9.977, 0.829], [6.91, 13.66, 1.362], [6.682, 7.672, 8.195], [6.246, 2.019, 6.891], [9.069, 6.932, 2.354], [10.998, 11.809, 11.249], [9.995, 7.446, 5.975], [4.997, 5.678, 2.745], [3.745, 9.341, 10.437], [10.41, 12.563, 0.47], [3.094, 2.22, 7.151], [12.296, 0.823, 9.215], [3.072, 6.069, 5.896], [8.4, 4.227, 4.873], [1.834, 5.586, 12.181], [11.933, 13.091, 3.665], [6.867, 12.33, 6.32], [8.313, 0.341, 9.356], [7.161, 12.076, 11.886], [11.777, 4.058, 7.21], [2.305, 2.995, 0.809], [9.037, 1.567, 12.55], [3.004, 2.023, 11.054], [4.778, 4.981, 9.335], [13.357, 5.797, 0.9], [3.729, 0.615, 3.141]]}}, "structure_relaxed_by_dft": {"cubic_cell_side_angstrom": 13.933, "positions_angstrom": {"As": [[1.187, 12.987, 10.595], [0.305, 11.218, 9.119], [12.028, 7.204, 9.462], [12.883, 7.99, 11.645], [4.852, 11.47, 3.279], [13.797, 11.251, 5.407], [12.306, 3.838, 11.708], [1.023, 12.554, 7.169], [9.28, 8.457, 11.561], [8.223, 1.183, 2.664], [10.614, 11.582, 7.278], [2.159, 13.769, 13.819], [5.264, 9.21, 4.243], [9.265, 10.71, 3.964], [4.078, 12.32, 13.36], [0.285, 12.449, 12.84], [12.18, 2.146, 1.556], [3.786, 9.888, 6.152], [12.632, 2.989, 3.85], [7.211, 7.219, 12.116], [1.334, 5.281, 9.232], [2.535, 11.008, 2.695], [5.476, 1.799, 11.854], [10.267, 5.239, 12.21], [1.779, 13.4, 2.31], [11.015, 7.763, 13.272], [12.297, 9.801, 6.776], [9.781, 6.513, 10.103], [4.319, 8.287, 0.283], [4.31, 12.287, 5.573]], "Ge": [[8.294, 13.387, 13.414], [13.378, 0.609, 7.174], [6.569, 3.451, 10.36], [12.002, 12.229, 9.217], [9.518, 3.728, 6.974], [3.189, 7.251, 2.279], [8.012, 2.428, 8.588], [11.595, 9.707, 1.019], [0.848, 7.215, 4.07], [2.958, 10.3, 0.301], [3.34, 11.838, 11.01], [0.874, 2.608, 6.7], [0.994, 5.102, 6.83], [1.906, 5.575, 0.903], [2.9, 2.827, 3.277], [10.866, 9.103, 4.897], [7.278, 10.186, 5.265], [8.642, 2.718, 0.784], [12.793, 4.85, 9.547], [13.587, 5.818, 12.575], [6.452, 4.327, 6.168], [8.134, 8.781, 7.074], [11.792, 13.608, 12.444], [3.015, 3.425, 9.305], [10.544, 0.36, 2.204], [7.777, 4.781, 12.075], [6.812, 7.497, 0.639], [5.34, 9.88, 8.516], [4.317, 7.402, 11.806], [11.816, 1.06, 5.254], [6.425, 13.803, 10.522], [9.274, 9.344, 1.925], [7.419, 6.586, 4.11], [4.333, 4.418, 4.697], [1.645, 9.616, 4.781]], "Se": [[0.855, 1.871, 4.334], [6.888, 4.223, 0.343], [10.612, 3.973, 1.328], [9.601, 1.449, 5.834], [13.279, 6.529, 5.982], [4.612, 12.855, 9.259], [12.287, 8.348, 3.126], [0.811, 10.131, 13.216], [9.223, 10.169, 8.687], [7.271, 9.923, 0.805], [6.909, 13.588, 1.369], [6.455, 7.654, 8.311], [6.402, 1.978, 6.847], [8.93, 6.928, 2.09], [11.116, 11.556, 11.306], [9.679, 7.262, 6.01], [5.051, 5.67, 2.734], [3.577, 9.418, 10.378], [10.425, 12.534, 0.469], [3.101, 2.091, 7.307], [12.135, 0.683, 9.2], [2.882, 6.12, 5.718], [7.884, 4.203, 4.135], [2.068, 5.563, 12.408], [11.846, 13.101, 3.778], [6.646, 12.347, 6.134], [8.407, 0.178, 9.287], [7.209, 11.957, 11.877], [11.949, 3.684, 7.673], [2.265, 3.205, 1.042], [8.979, 1.603, 12.559], [3.182, 1.958, 11.207], [4.891, 4.864, 9.396], [13.449, 6.0, 1.009], [3.838, 0.604, 2.929]]}}, "run_times": ["melt and quench on a learned NEP in LAMMPS, and an anneal on PET-MAD-S 1.6, 6 runs (100 atoms): 912 to 1,420 s each on 4 vCPUs (AMD EPYC).", "r²SCAN+rVV10 relaxation in VASP, 6 runs (100 atoms): 367 to 1,261 s each on 16 vCPUs (AMD EPYC, Intel Xeon).", "r²SCAN response to a field in VASP, with no result: 5,042 s on 16 vCPUs (AMD EPYC).", "r²SCAN+rVV10 elastic constants in VASP, 6 runs (100 atoms): 660 to 935 s each on 16 vCPUs (AMD EPYC, Intel Xeon).", "HSE06 levels in VASP, 4 runs (100 atoms): 119 to 223 s each on 16 vCPUs (AMD EPYC, Intel Xeon).", "r²SCAN optical spectrum in VASP, 4 runs (100 atoms): 542 to 663 s each on 16 vCPUs (AMD EPYC, Intel Xeon).", "r²SCAN response to a field in VASP, 3 runs (100 atoms): 1,212 to 2,879 s each on 16 vCPUs (AMD EPYC, Intel Xeon).", "r²SCAN+rVV10 force constants in VASP, 3 runs (100 atoms): 396 to 554 s each on 16 vCPUs (AMD EPYC, Intel Xeon)."]}